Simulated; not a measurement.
{"formula": "C7H5BrO3", "space_group": "P-1", "property": "band gap", "method": {"name": "HSE06, without phonons or spin–orbit coupling, but for the values that name the coupling", "program": "dft", "known_error": ""}, "notes": ["HSE06's band edges were sought on its k-mesh, at points where the ground state's bands lie at or near their edges, and where its own levels pointed to a narrower gap. So a place that symmetry doesn't fix is usually taken from those bands, and is only rough.", "Coordinates of k are in the reciprocal axes of the conventional cell."], "structure": {"cell": {"a": 6.879, "b": 6.967, "c": 8.009, "alpha": 82.38, "beta": 74.04, "gamma": 71.19}, "sites": [["C", "2i", 0.0253, 0.3672, 0.2205], ["C", "2i", 0.046, 0.2883, 0.3946], ["C", "2i", 0.0872, 0.1441, 0.7288], ["C", "2i", 0.1082, 0.807, 0.3121], ["C", "2i", 0.1306, 0.7377, 0.477], ["C", "2i", 0.243, 0.2454, 0.436], ["C", "2i", 0.261, 0.1702, 0.6035], ["H", "2i", 0.1035, 0.087, 0.8585], ["H", "2i", 0.1633, 0.5302, 0.927], ["H", "2i", 0.2814, 0.7007, 0.5101], ["H", "2i", 0.3747, 0.3325, 0.2141], ["H", "2i", 0.4126, 0.1356, 0.6343], ["O", "2i", 0.1601, 0.6017, 0.8096], ["O", "2i", 0.1771, 0.4032, 0.1074], ["O", "2i", 0.4156, 0.2743, 0.3229], ["Br", "2i", 0.3472, 0.8336, 0.1332]], "relaxed_in": "r²SCAN+rVV10", "starting_structure": "a measured one from the Crystallography Open Database"}, "values": {"band_gap_eV": 3.61, "gap_type": "indirect, but nearly direct", "valence_top_at": "zone-boundary point k = (0, 0.5, 0.5)", "conduction_bottom_at": "near k = (0.21, 0.49, −0.04)", "least_direct_gap_eV": 3.64, "least_direct_gap_at": "near k = (0.29, 0.49, −0.07)", "band_gap_with_spin_orbit_eV": 3.61}, "ground_state": {"method": "r²SCAN+rVV10", "program": "dft", "energy_above_hull_meV_per_atom": 201, "band_gap_eV": 2.83, "magnetic_order": "none"}, "notes_on_the_results": {"notes": ["Spin–orbit coupling doesn't change the gap in r²SCAN on this structure, and so is taken not to change HSE06's."]}, "run_times": {"this_property": ["HSE06 single point with band energies (32 atoms, 36 k-points, bands at 8 k-points): 28 s on 16 vCPUs (AMD EPYC).", "r²SCAN single point, 2 runs (32 atoms): 5 s (36 k-points) and 13 s (120 k-points) on 16 vCPUs (AMD EPYC).", "r²SCAN single point with band energies, 3 runs (32 atoms, 36 k-points): from 8 s (bands at 15 k-points) to 12 s (bands at 146 k-points) on 16 vCPUs (AMD EPYC), summing to 29 s.", "r²SCAN+SOC single point with band energies (32 atoms, 36 k-points, with a search for the band edges over many further k-points): 16 s on 16 vCPUs (AMD EPYC).", "Together these used 24 vCPU-minutes.", "Of these, the runs added for a study of the band edges with spin–orbit coupling (methods run: r²SCAN, r²SCAN+SOC) used 17 vCPU-minutes.", "A calculation may also rest on runs that weren't added for it."]}}